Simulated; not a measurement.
{"formula": "CsGeI3", "space_group": "R3m", "property": "the gap and the moments in HISS, a hybrid with two range separations", "method": {"name": "a middle-range hybrid, starting from the crystal as relaxed in r²SCAN+rVV10", "program": "dft", "run_in": "HISS", "in_general": "HISS has exact exchange only at middle range (Lucero et al., 2012). Spin–orbit coupling and zero-point motion are left out. Allowing for those, in our tests it usually beat HSE06 in main-group semiconductors above 1.5 eV (tetrahedral ones mostly within 0.3), copper and silver halides, and wide-gap ionic crystals, though there it stays too narrow. Narrower gaps were too wide, and transition-metal oxides' by up to 3 eV. The DFT code gives the levels and the moments, and our own scripts find the band edges among them.", "caveats": ["Spin–orbit coupling, which is left out, may narrow this gap. In our tests on 207 iodides, pooled over methods from PBE and r²SCAN to hybrids and G₀W₀, it took 0.2 eV off the gap in the median, and up to 0.5.", "The authors of HISS fitted its three parameters partly to the band gaps of a small set of solids, and this crystal may have been among them."]}, "notes": ["The DFT code calculated the crystal as relaxed in r²SCAN+rVV10, with no atom moved, in HISS, which has exact exchange only at middle range, on PBE: at most 36%, where two electrons are 0.8 Å apart, and none where they meet or are far apart."], "values": {"band_gap_by_HISS_in_eV": 1.26, "excess_of_the_least_direct_gap_over_the_band_gap_by_HISS_in_eV": 0}, "structure": {"cell": {"a": 8.322, "c": 10.51}, "sites": [["Cs", "3a", 0, 0, 0], ["Ge", "3a", 0, 0, 0.4682], ["I", "9b", 0.1657, 0.8343, 0.3367]], "relaxed_in": "r²SCAN+rVV10", "starting_structure": "a measured one from the Crystallography Open Database"}, "notes_on_the_results": {"notes": ["Band gap (HISS): 1.26 eV, direct, at the zone-boundary point k = (0, 0, 1.5). Spin–orbit coupling, which is left out, may narrow this gap. In our tests on 207 iodides, pooled over methods from PBE and r²SCAN to hybrids and G₀W₀, it took 0.2 eV off the gap in the median, and up to 0.5. r²SCAN+rVV10's own gap is 0.83 eV, and direct. Here k is in the reciprocal axes of the conventional cell."]}, "run_times": {"this_calculation": ["HISS single point with band energies (5 atoms, 80 k-points, bands at 1 k-point): 39 s on 16 vCPUs (AMD EPYC)."]}}